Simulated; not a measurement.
{"formula": "SrLaZnRuO6", "space_group": "Pc", "property": "lattice thermal conductivity", "of": {"temperature_K": 600}, "method": {"name": "the phonons' Boltzmann equation with three-phonon, four-phonon and isotope scattering but none by spins, and wave-like tunnelling between branches, on forces from r²SCAN", "program": "The DFT code, phono3py 4.13 and FourPhonon 1.3, with our own scripts for the force constants", "known_error": "In our test of r²SCAN near 300 K on 7 crystals with such strongly damped phonons, it was typically a factor of 1.4 from the measured value, and mostly too low. None of those was a metal or a magnet, or held hydrogen."}, "notes": ["The crystal is taken as perfectly ordered, and any mixing of its elements on one kind of site, as in a solid solution, would usually lower the conductivity, and greatly if their masses differ widely.", "The conductivity is a mean over directions, for the perfect lattice as it is at 0 K, whether or not that survives to this temperature.", "The force constants were fitted to the forces in 70 randomly displaced supercells, with Born charges found by perturbation theory with PBEsol+U, on the crystal as relaxed in that, with a U of 3.5 eV on Ru.", "The forces are those of the antiferromagnetic state that was calculated, at 0 K. Heat that the spins carry is left out, and so is their scattering of phonons. That scattering would lower the lattice's part, above all where the spins are disordered. In our test at 300 K, MnF₂, MnO and MnTe, and NiO and Fe₂O₃ with a U, came out at 0.7 to 1.4 times their measured conductivities, but Cr₂O₃ at 3.4 times.", "The strongest bonds set the cubic forces' share, which says little of a loosely held atom.", "The carriers' medians are weighted by the heat that each mode carries, and that of the free path needn't be the product of the other two. These medians follow whichever modes still carry the heat, so more scattering can raise them.", "Branches are counted from the lowest at each wavevector.", "The phonons' mesh has 405 wavevectors, and a listed mode's share of the heat is that of all its equivalent wavevectors together. The modes nearest Γ also stand for the longer waves that the mesh misses, so their shares, and those of the lowest frequencies, depend on the mesh.", "Tunnelling between branches is in the conductivity, and is left out of the shares of the heat and of the medians.", "The heat capacity and the diffusivity too are the vibrations' alone.", "Wavevectors q are in the reciprocal axes of the conventional cell.", "The remaining notes are on the crystal's structure and ground state.", "r²SCAN can choose the wrong magnetic order, or give one to a crystal that really has none."], "caution": "Some of these results are doubtful; see the notes after them.", "values": {"conductivity_W_per_m_K": 1.8, "conductivity_by_axis_W_per_m_K": {"a": 1.9, "b": 1.6, "c": 2.0}, "principal_conductivities_W_per_m_K": [1.6, 1.8, 2.0], "isotopically_pure_conductivity_W_per_m_K": 1.8, "conductivity_in_100_nm_grains_W_per_m_K": 1.6, "conductivity_by_axis_within_one_100_nm_grain_W_per_m_K": {"a": 1.6, "b": 1.5, "c": 1.7}, "frequency_below_which_heat_is_carried_in_100_nm_grains_cm-1": {"50%": 59, "90%": 242}, "percent_of_heat_by_the_lowest_three_branches_in_100_nm_grains": 68, "lattice_thermal_diffusivity_mm2_per_s": 0.57, "isochoric_heat_capacity_MJ_per_m3_K": 3.16, "heat_carriers": {"median_free_path_nm": 14, "median_speed_km_per_s": 2.9, "median_lifetime_ps": 4.3, "percent_of_heat_capacity_that_carries_half_the_heat": 0.33}, "frequency_below_which_heat_is_carried_cm-1": {"50%": 50, "90%": 205}, "percent_of_heat_by_frequency_cm-1": {"0 to 50": 50, "50 to 100": 28, "100 to 150": 5, "150 to 200": 7, "200 to 250": 2, "250 to 300": 1, "300 to 350": 1, "350 to 400": 1, "400 to 450": 1, "450 to 500": 1, "over 500": 4}, "percent_of_heat_by_branch": {"1": 20, "2": 28, "3": 26, "4": 1, "5": 2, "6": 1, "7 to 60": 22}, "modes_that_carry_the_most_heat": [{"branch": 3, "at": "q = (1/9, 0, −1/5)", "equivalent_wavevectors": 2, "frequency_cm-1": 48, "speed_km_per_s": 6.1, "lifetime_ps": 12, "percent_of_heat": 5.6}, {"branch": 3, "at": "q = (1/9, 0, 0)", "equivalent_wavevectors": 2, "frequency_cm-1": 50, "speed_km_per_s": 5.9, "lifetime_ps": 9.0, "percent_of_heat": 4.3}, {"branch": 2, "at": "q = (0, 1/9, 0)", "equivalent_wavevectors": 2, "frequency_cm-1": 22, "speed_km_per_s": 3.3, "lifetime_ps": 28, "percent_of_heat": 3.6}, {"branch": 3, "at": "q = (1/9, 1/9, −1/5)", "equivalent_wavevectors": 4, "frequency_cm-1": 59, "speed_km_per_s": 5.5, "lifetime_ps": 4.6, "percent_of_heat": 3.0}, {"branch": 3, "at": "q = (0, 0, 1/5)", "equivalent_wavevectors": 2, "frequency_cm-1": 50, "speed_km_per_s": 5.7, "lifetime_ps": 6.0, "percent_of_heat": 2.7}, {"branch": 3, "at": "q = (0, 1/9, 1/5)", "equivalent_wavevectors": 4, "frequency_cm-1": 63, "speed_km_per_s": 5.0, "lifetime_ps": 4.5, "percent_of_heat": 2.6}, {"branch": 2, "at": "q = (0, 0, 1/5)", "equivalent_wavevectors": 2, "frequency_cm-1": 28, "speed_km_per_s": 3.3, "lifetime_ps": 16, "percent_of_heat": 2.5}, {"branch": 3, "at": "q = (0, 1/9, 0)", "equivalent_wavevectors": 2, "frequency_cm-1": 36, "speed_km_per_s": 5.1, "lifetime_ps": 8.2, "percent_of_heat": 2.5}], "heat_capacity_weighted_anharmonic_linewidth_percent_of_frequency": 7.2, "cubic_forces_at_classical_thermal_displacements_percent_of_harmonic": 22, "four_phonon_percent_of_heat_carrying_phonons_scattering": 14, "tunnelling_percent_of_conductivity": 36}, "structure": {"cell": {"a": 5.588, "b": 5.617, "c": 9.661, "beta": 125.26}, "sites": [["Sr", "2a", 0, 0.2193, 0], ["La", "2a", 0.4882, 0.2883, 0.5012], ["Zn", "2a", 0.7449, 0.2446, 0.2506], ["Ru", "2a", 0.2448, 0.2488, 0.75], ["O", "2a", 0.0073, 0.4623, 0.7838], ["O", "2a", 0.0833, 0.0323, 0.2892], ["O", "2a", 0.42, 0.4791, 0.2128], ["O", "2a", 0.4849, 0.0457, 0.7101], ["O", "2a", 0.5497, 0.2673, 0.9919], ["O", "2a", 0.9237, 0.2389, 0.5072]], "relaxed_in": "r²SCAN", "starting_structure": "a calculated one from the Materials Project"}, "ground_state": {"method": "r²SCAN", "program": "dft", "energy_above_hull_meV_per_atom": 0, "magnetic_order": "antiferromagnetic"}, "notes_on_the_results": {"notes": ["The direction of the lowest principal value lies along b.", "The conductivity would be 11% higher without four-phonon scattering, and unchanged in the relaxation-time approximation.", "Our own correction for the longest sound waves, which phono3py's mesh samples poorly, gives 12% of the conductivity.", "The grains' walls are taken to scatter every phonon. The conductivity in grains includes 0.66 W/(m K) of tunnelling, which was calculated again with the walls' scattering added to the modes' widths. The values by axis within one grain include tunnelling.", "Tunnelling isn't calculated again for the mean values without four-phonon scattering and with one isotope of each element, but is held at 0.66 W/(m K).", "By the fitted force constants, the lowest optical mode at Γ is 86 cm⁻¹, with 43% of its kinetic energy on La, 36% on Sr and 11% on O; and the lowest mode of the waves that double the cell, at q = (0, 0, 1/2), is 63 cm⁻¹, moving the atoms mostly along b, with 40% of its kinetic energy on La, 22% on Sr, 15% on O, 13% on Ru and 10% on Zn. A mode can be low because its atoms are heavy, so these shares needn't show which atom is held most loosely.", "At 600 K its phonons are strongly damped. Heat then also shifts their frequencies, which is left out, and can change the value by a third or more.", "A separate calculation of its harmonic spectrum, by frozen waves, found no imaginary mode at its own wavevectors.", "The remaining notes are on the crystal's structure and ground state.", "Without a U, the gap in r²SCAN of a compound with moments on an open d shell can be several times too narrow.", "The ground state leaves out spin–orbit coupling, which is strong on Ru, and can change or remove the moments, and with them the order and any gap."]}, "run_times": {"this_property": ["Drawing of randomly displaced supercells: 5 s on 4 vCPUs (Intel Xeon).", "r²SCAN single point, 37 runs (spin-polarised): from 26 s (120 atoms, 4 k-points) to 7.9 min (200 atoms, 12 k-points) on 16 vCPUs, summing to 69 min.", "r²SCAN single point, 30 runs (spin-polarised): from 84 s (120 atoms, 4 k-points) to 8.6 min (160 atoms, 4 k-points) on 4 vCPUs, summing to 1.8 h.", "r²SCAN single point, 7 runs (spin-polarised): from 6 s (200 atoms, 4 k-points) to 6 s (160 atoms, 2×2×2 k-mesh) on one H100 GPU, summing to 40 s.", "PBEsol+U single point, 2 runs (40 atoms, spin-polarised): 37 s (16 k-points) and 70 s (75 k-points) on 4 vCPUs.", "PBEsol+U relaxation (40 atoms, 16 k-points, spin-polarised, 5 steps): 71 s on 4 vCPUs (Intel Xeon 6975P-C).", "PBEsol+U single point with band energies, 2 runs (40 atoms, 75 k-points, spin-polarised): 6.4 min (bands at 69 k-points) and 9.6 min (bands at 53 k-points) on 4 vCPUs (Intel Xeon).", "PBEsol+U single point with band energies (40 atoms, 75 k-points, bands at 51 k-points, spin-polarised): 1.8 min on 16 vCPUs (AMD EPYC).", "PBEsol+U DFPT permittivity and Born charges with their ground state (40 atoms, 32 k-points, further k-points of its own for the field's response, spin-polarised): 1.9 min on 16 vCPUs (AMD EPYC).", "phono3py and FourPhonon, phonon Boltzmann transport with three-phonon scattering and randomly sampled four-phonon processes, after a fit of force constants to given forces (20 atoms, 405 three-phonon q-points): 14 min on 16 vCPUs (AMD EPYC).", "Together these used 32 vCPU-hours and 40 s of an H100."]}}